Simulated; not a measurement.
{"series": "the step the O vacancy + H₂ → 2 H on its cations, at the O vacancy of amorphous Al₂O₃ in a stack of amorphous Al₂O₃ on amorphous InGaZn₄O₇, by its depth at interface 2, amorphous InGaZn₄O₇ over amorphous Al₂O₃", "what_changes": "its depth, and with it the local bonds and strain, which differ from site to site", "about": "These values are gathered from the members' own records, and the series may have further members that aren't given here. A pair of members is compared in the methods that have both. The methods disagree on it if two put it in opposite orders, each by more than any stated margin, and it's otherwise too close to tell if one is within that margin. Signs are counted likewise. A percentage is null where the mean size is within the margin. Agreement between methods doesn't show that they're right.", "quantities": [{"quantity": "the barrier from the start, in eV", "methods_and_checks": ["Plane-wave PAW DFT, with waves that fade out about a cutoff of 510 eV and end at 561, the one k-point (¼, ¼, ¼) and 0.01 eV of Gaussian smearing. A learned potential proposed each route, and r²SCAN and HSE06 each relaxed its ends and its elastic band, unless a member's note says otherwise. The other hybrids are single points on HSE06's path, and the other functionals on r²SCAN's. Each member has its own lowest route, so the partner atoms can differ, as well as what the series changes. A route has a start and an end. Each is this route's own local minimum, with the reactants or the products side by side, and their lowest form can lie well under it. A site alone was relaxed once from the clean stack's structure, with no search for lower forms. Against 10 measured activation energies of H₂'s reaction with dangling bonds and of the H's loss, with zero-point terms, HSE06 was 0.35 eV off on average (16% of their size). That missed our marks, but beat predicting no change between like cases. The others' mean misses were: HISS 0.36 eV (17%), r²SCAN 0.39 eV (18%). At the Si and Ge of a channel, its barriers counted from H₂ in the gas were on average 0.33 eV too low (21%), and its energies to free an H atom 0.48 eV too high (18%). Some of the measured barriers count from H₂ dissolved in the oxide, which could move that first error by 0.1 eV (6%) either way. Those are all in Si, SiGe, SiC or SiO₂, and no other material's, passivant's or step's energy was checked."], "members": [{"member": "at a depth of 0.4 Å (O109, which was bonded to two Al and one In)", "note": "In HSE06 and r²SCAN the start's H₂ is stretched, so it is bound to the site and not free. In r²SCAN another route's end, with the products placed otherwise, lies 0.14 eV under this one's, so the barrier from there is that much higher. The two paths differ in whether Zn47–O139 changes, so some of the functionals' spread may come from that.", "HSE06": 0.5, "HISS": 0.61, "r²SCAN": 0.38, "r²SCAN+rVV10": 0.38, "RPBE": 0.38}, {"member": "at a depth of 1.3 Å (O135, which was bonded to two Al and one In)", "note": "In HSE06 and r²SCAN the program warned that an end may lie above its minimum, which would make the barrier from it too low. The two paths differ in whether Zn60–O253 and In20–O120 change, so some of the functionals' spread may come from that.", "HSE06": 0.77, "HISS": 0.81, "r²SCAN": 0.66, "r²SCAN+rVV10": 0.66, "RPBE": 0.65}, {"member": "at a depth of 2.1 Å (O129, which was bonded to three Al)", "note": "In HSE06 and r²SCAN the start lies under 0.03 eV below the top, and so is hardly a minimum. In r²SCAN another route's start, with the reactants placed otherwise, lies 0.33 eV under this one's, so the barrier from there is that much higher. The two paths differ in whether Al152–H275 changes, so some of the functionals' spread may come from that.", "HSE06": 0.02, "HISS": 0.05, "r²SCAN": 0.01, "r²SCAN+rVV10": 0.01, "RPBE": 0.0}], "agreement": {"margin": 0.05, "all methods": {"on_each_member's_sign": {"agree": 2, "disagree": 0, "too_close_to_tell": 1}, "on_each_pair's_order": {"agree": 3, "disagree": 0}}, "HISS against HSE06": {"on_each_member's_sign": {"agree": 2, "disagree": 0, "too_close_to_tell": 1}, "on_each_pair's_order": {"agree": 3, "disagree": 0}, "mean_difference": 0.06, "mean_absolute_difference_as_percent_of_the_mean_size": 14.0, "mean_absolute_difference_in_changes_between_members_as_percent_of_their_mean_size": 10.7}, "r²SCAN against HSE06": {"on_each_member's_sign": {"agree": 2, "disagree": 0, "too_close_to_tell": 1}, "on_each_pair's_order": {"agree": 3, "disagree": 0}, "mean_difference": -0.08, "mean_absolute_difference_as_percent_of_the_mean_size": 18.6, "mean_absolute_difference_in_changes_between_members_as_percent_of_their_mean_size": 14.7}, "r²SCAN+rVV10 against HSE06": {"on_each_member's_sign": {"agree": 2, "disagree": 0, "too_close_to_tell": 1}, "on_each_pair's_order": {"agree": 3, "disagree": 0}, "mean_difference": -0.08, "mean_absolute_difference_as_percent_of_the_mean_size": 18.6, "mean_absolute_difference_in_changes_between_members_as_percent_of_their_mean_size": 14.7}, "RPBE against HSE06": {"on_each_member's_sign": {"agree": 2, "disagree": 0, "too_close_to_tell": 1}, "on_each_pair's_order": {"agree": 3, "disagree": 0}, "mean_difference": -0.0867, "mean_absolute_difference_as_percent_of_the_mean_size": 20.2, "mean_absolute_difference_in_changes_between_members_as_percent_of_their_mean_size": 13.3}}}, {"quantity": "the reverse barrier, in eV", "methods_and_checks": ["Plane-wave PAW DFT, with waves that fade out about a cutoff of 510 eV and end at 561, the one k-point (¼, ¼, ¼) and 0.01 eV of Gaussian smearing. A learned potential proposed each route, and r²SCAN and HSE06 each relaxed its ends and its elastic band, unless a member's note says otherwise. The other hybrids are single points on HSE06's path, and the other functionals on r²SCAN's. Each member has its own lowest route, so the partner atoms can differ, as well as what the series changes. A route has a start and an end. Each is this route's own local minimum, with the reactants or the products side by side, and their lowest form can lie well under it. A site alone was relaxed once from the clean stack's structure, with no search for lower forms. Against 10 measured activation energies of H₂'s reaction with dangling bonds and of the H's loss, with zero-point terms, HSE06 was 0.35 eV off on average (16% of their size). That missed our marks, but beat predicting no change between like cases. The others' mean misses were: HISS 0.36 eV (17%), r²SCAN 0.39 eV (18%). At the Si and Ge of a channel, its barriers counted from H₂ in the gas were on average 0.33 eV too low (21%), and its energies to free an H atom 0.48 eV too high (18%). Some of the measured barriers count from H₂ dissolved in the oxide, which could move that first error by 0.1 eV (6%) either way. Those are all in Si, SiGe, SiC or SiO₂, and no other material's, passivant's or step's energy was checked."], "members": [{"member": "at a depth of 0.4 Å (O109, which was bonded to two Al and one In)", "note": "In HSE06 and r²SCAN the start's H₂ is stretched, so it is bound to the site and not free. In r²SCAN another route's end, with the products placed otherwise, lies 0.14 eV under this one's, so the barrier from there is that much higher. The two paths differ in whether Zn47–O139 changes, so some of the functionals' spread may come from that.", "HSE06": 1.21, "HISS": 1.44, "r²SCAN": 1.15, "r²SCAN+rVV10": 1.14, "RPBE": 0.97}, {"member": "at a depth of 1.3 Å (O135, which was bonded to two Al and one In)", "note": "In HSE06 and r²SCAN the program warned that an end may lie above its minimum, which would make the barrier from it too low. The two paths differ in whether Zn60–O253 and In20–O120 change, so some of the functionals' spread may come from that.", "HSE06": 1.36, "HISS": 1.58, "r²SCAN": 1.32, "r²SCAN+rVV10": 1.29, "RPBE": 1.09}, {"member": "at a depth of 2.1 Å (O129, which was bonded to three Al)", "note": "In HSE06 and r²SCAN the start lies under 0.03 eV below the top, and so is hardly a minimum. In r²SCAN another route's start, with the reactants placed otherwise, lies 0.33 eV under this one's, so the barrier from there is that much higher. The two paths differ in whether Al152–H275 changes, so some of the functionals' spread may come from that.", "HSE06": 2.39, "HISS": 2.64, "r²SCAN": 2.43, "r²SCAN+rVV10": 2.38, "RPBE": 2.14}], "agreement": {"margin": 0.05, "all methods": {"on_each_member's_sign": {"agree": 3, "disagree": 0}, "on_each_pair's_order": {"agree": 3, "disagree": 0}}, "HISS against HSE06": {"on_each_member's_sign": {"agree": 3, "disagree": 0}, "on_each_pair's_order": {"agree": 3, "disagree": 0}, "mean_difference": 0.233, "mean_absolute_difference_as_percent_of_the_mean_size": 14.1, "mean_absolute_difference_in_changes_between_members_as_percent_of_their_mean_size": 2.5}, "r²SCAN against HSE06": {"on_each_member's_sign": {"agree": 3, "disagree": 0}, "on_each_pair's_order": {"agree": 3, "disagree": 0}, "mean_difference": -0.02, "mean_absolute_difference_as_percent_of_the_mean_size": 2.8, "mean_absolute_difference_in_changes_between_members_as_percent_of_their_mean_size": 8.5}, "r²SCAN+rVV10 against HSE06": {"on_each_member's_sign": {"agree": 3, "disagree": 0}, "on_each_pair's_order": {"agree": 3, "disagree": 0}, "mean_difference": -0.05, "mean_absolute_difference_as_percent_of_the_mean_size": 3.0, "mean_absolute_difference_in_changes_between_members_as_percent_of_their_mean_size": 5.1}, "RPBE against HSE06": {"on_each_member's_sign": {"agree": 3, "disagree": 0}, "on_each_pair's_order": {"agree": 3, "disagree": 0}, "mean_difference": -0.253, "mean_absolute_difference_as_percent_of_the_mean_size": 15.3, "mean_absolute_difference_in_changes_between_members_as_percent_of_their_mean_size": 2.5}}}, {"quantity": "the reaction energy, in eV", "methods_and_checks": ["Plane-wave PAW DFT, with waves that fade out about a cutoff of 510 eV and end at 561, the one k-point (¼, ¼, ¼) and 0.01 eV of Gaussian smearing. A learned potential proposed each route, and r²SCAN and HSE06 each relaxed its ends and its elastic band, unless a member's note says otherwise. The other hybrids are single points on HSE06's path, and the other functionals on r²SCAN's. Each member has its own lowest route, so the partner atoms can differ, as well as what the series changes. A route has a start and an end. Each is this route's own local minimum, with the reactants or the products side by side, and their lowest form can lie well under it. A site alone was relaxed once from the clean stack's structure, with no search for lower forms. Against 10 measured activation energies of H₂'s reaction with dangling bonds and of the H's loss, with zero-point terms, HSE06 was 0.35 eV off on average (16% of their size). That missed our marks, but beat predicting no change between like cases. The others' mean misses were: HISS 0.36 eV (17%), r²SCAN 0.39 eV (18%). At the Si and Ge of a channel, its barriers counted from H₂ in the gas were on average 0.33 eV too low (21%), and its energies to free an H atom 0.48 eV too high (18%). Some of the measured barriers count from H₂ dissolved in the oxide, which could move that first error by 0.1 eV (6%) either way. Those are all in Si, SiGe, SiC or SiO₂, and no other material's, passivant's or step's energy was checked."], "members": [{"member": "at a depth of 0.4 Å (O109, which was bonded to two Al and one In)", "note": "In HSE06 and r²SCAN the start's H₂ is stretched, so it is bound to the site and not free. In r²SCAN another route's end, with the products placed otherwise, lies 0.14 eV under this one's, so the barrier from there is that much higher. The two paths differ in whether Zn47–O139 changes, so some of the functionals' spread may come from that.", "HSE06": -0.71, "HISS": -0.83, "r²SCAN": -0.77, "r²SCAN+rVV10": -0.76, "RPBE": -0.59}, {"member": "at a depth of 1.3 Å (O135, which was bonded to two Al and one In)", "note": "In HSE06 and r²SCAN the program warned that an end may lie above its minimum, which would make the barrier from it too low. The two paths differ in whether Zn60–O253 and In20–O120 change, so some of the functionals' spread may come from that.", "HSE06": -0.59, "HISS": -0.78, "r²SCAN": -0.65, "r²SCAN+rVV10": -0.63, "RPBE": -0.44}, {"member": "at a depth of 2.1 Å (O129, which was bonded to three Al)", "note": "In HSE06 and r²SCAN the start lies under 0.03 eV below the top, and so is hardly a minimum. In r²SCAN another route's start, with the reactants placed otherwise, lies 0.33 eV under this one's, so the barrier from there is that much higher. The two paths differ in whether Al152–H275 changes, so some of the functionals' spread may come from that.", "HSE06": -2.37, "HISS": -2.59, "r²SCAN": -2.42, "r²SCAN+rVV10": -2.37, "RPBE": -2.14}], "agreement": {"margin": 0.05, "all methods": {"on_each_member's_sign": {"agree": 3, "disagree": 0}, "on_each_pair's_order": {"agree": 2, "disagree": 0, "too_close_to_tell": 1}}, "HISS against HSE06": {"on_each_member's_sign": {"agree": 3, "disagree": 0}, "on_each_pair's_order": {"agree": 2, "disagree": 0, "too_close_to_tell": 1}, "mean_difference": -0.177, "mean_absolute_difference_as_percent_of_the_mean_size": 14.4, "mean_absolute_difference_in_changes_between_members_as_percent_of_their_mean_size": 5.6}, "r²SCAN against HSE06": {"on_each_member's_sign": {"agree": 3, "disagree": 0}, "on_each_pair's_order": {"agree": 3, "disagree": 0}, "mean_difference": -0.0567, "mean_absolute_difference_as_percent_of_the_mean_size": 4.6, "mean_absolute_difference_in_changes_between_members_as_percent_of_their_mean_size": 0.6}, "r²SCAN+rVV10 against HSE06": {"on_each_member's_sign": {"agree": 3, "disagree": 0}, "on_each_pair's_order": {"agree": 3, "disagree": 0}, "mean_difference": -0.03, "mean_absolute_difference_as_percent_of_the_mean_size": 2.5, "mean_absolute_difference_in_changes_between_members_as_percent_of_their_mean_size": 2.8}, "RPBE against HSE06": {"on_each_member's_sign": {"agree": 3, "disagree": 0}, "on_each_pair's_order": {"agree": 3, "disagree": 0}, "mean_difference": 0.167, "mean_absolute_difference_as_percent_of_the_mean_size": 13.6, "mean_absolute_difference_in_changes_between_members_as_percent_of_their_mean_size": 6.2}}}]}